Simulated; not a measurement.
{"formula": "Zr3NiRhPdAl3", "space_group": "P-6", "property": "surface energy and work function", "of": {"face": "(1 0 -1 0)", "terminations": ["half a plane of Al, with ZrNiAl at 1.53 Å, Al at 3.04 Å and Rh at 3.58 Å beneath it as cut", "half a plane of Al, with Pd at 0.55 Å beneath it as cut"]}, "method": {"name": "r²SCAN on a slab", "program": "dft", "known_error": "In our r²SCAN tests, work functions were 0.2 eV too low on average and up to 0.7 (37 faces of 16 crystals), and five elements' mean surface energies within 21% of measurement; compounds' are untested."}, "notes": ["The slab has no spin, so any moment that Ni would take up at the face is left out.", "The surface stress is rough: in our test on one face of a metal, it went from 0.8 to 1.9 N/m with the mesh and the thickness.", "The cut leaves half of one plane on each side, and a face that ends in a whole plane can have very different values.", "The cut breaks 20.4 Zr–Al (3.02 to 3.06 Å), 8.1 Zr–Pd (2.82 Å), 6.1 Pd–Al (2.74 Å), 4.1 Ni–Al (2.46 Å), 4.1 Zr–Ni (2.87 Å) and 2.0 Rh–Al (2.76 Å) bonds per nm², for the two new faces together.", "The slab's two sides differ, so its energy and stress are their means, and any pair of numbers is in the order of the terminations.", "The slab is bare and stoichiometric. A learned potential (PET-OMat) chose its cut and starting positions, from which r²SCAN relaxed it, with its middle held. A reconstruction may have been missed, and no other thickness was tried."], "structure": {"cell": {"a": 7.152, "c": 3.432}, "sites": [["Zr", "3j", 0.0091, 0.4053, 0], ["Ni", "1a", 0, 0, 0], ["Rh", "1d", "1/3", "2/3", 0.5], ["Pd", "1f", "2/3", "1/3", 0.5], ["Al", "3k", 0.2468, 0.2442, 0.5]], "relaxed_in": "r²SCAN", "starting_structure": "a calculated one from the Open Quantum Materials Database", "slab": {"atoms": 54, "thickness_A": 18.6, "surface_cell": {"a": 3.43, "b": 14.3, "gamma": 90.0}}}, "values": {"mean_surface_energy_J_per_m2": 2.07, "work_function_eV": [4.23, 4.31], "mean_tensile_surface_stress_averaged_over_directions_N_per_m": 1.2, "outer_atoms_move_out_from_slab_middle_A": [{"Al": -0.35}, {"Al": -0.08}]}, "ground_state": {"method": "r²SCAN", "program": "dft", "energy_above_hull_meV_per_atom": 0, "magnetic_order": "none"}, "notes_on_the_results": {"notes": ["Another cut of this face gives 2.06 J/m², as the mean of its two sides."]}, "run_times": {"this_property": ["The learned potential PET-OMat, first guess at the structure, which DFT may not use (9 atoms): 8 s on 4 vCPUs (AMD EPYC).", "The learned potential PET-OMat, screening and relaxations of candidate slabs, 3 runs (at most 112 atoms): from 74 s (1 face) to 5.3 min (11 faces) on 16 vCPUs (AMD EPYC), summing to 7.9 min.", "r²SCAN relaxation in a fixed cell, 4 runs (cell with vacuum): from 79 s (27 atoms, 33 k-points, 6 steps) to 3.0 min (45 atoms, 25 k-points, 8 steps) on 16 vCPUs, summing to 7.5 min.", "r²SCAN single point, 8 runs: from 18 s (9 atoms, 1,408 k-points) to 2.4 min (45 atoms, 49 k-points, cell with vacuum) on 16 vCPUs, summing to 7.8 min.", "Together these used 6.2 vCPU-hours.", "These runs were for 4 cuts of its faces together."]}}